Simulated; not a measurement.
{"fragment": "CH2C(O)O", "formula": "C2H2O2", "face": "Ir(111)", "about": "Part of a network of reactions for the thermal atomic layer deposition of Ir on itself. The slab was cut from the crystal at rev-vdW-DF2's lattice (a = 3.859 Å), and is 11.1 Å thick, with its lowest 67% of atoms held. In rev-vdW-DF2's tests of this slab with Cl, CO and an adatom, a finer k-mesh than the energies' moved an energy of adsorption by up to 0.02 eV (1.0%), a wider cell (where the site was the same) by 0.05 eV (2.3%), and more held layers by 0.06 eV (2.9%), where the percentages are of those energies' mean size.", "method": "Plane-wave PAW DFT. rev-vdW-DF2 made the structures and vibrations, from starts that learned potentials proposed, and r²SCAN+rVV10, optB88-vdW and RPBE are single points on those structures. optB88-vdW is close kin to rev-vdW-DF2, so their agreement shows little, and RPBE has no dispersion, so it binds large fragments too weakly. A star marks what is adsorbed. Each fragment is alone in its cell on a clean face, where a film that grows is crowded and rough. Energies are electronic, with no zero-point energy unless they say so. The slab is Ir96, with its lowest 64 atoms held, in a cell of 1.03 nm² by 27.5 Å, with a dipole correction. Its k-mesh is 2×2 shifted for structures and 3×3 shifted for energies, which are extrapolated from a Gaussian smearing of 0.2 eV. Each energy had a search for lower electronic states. rev-vdW-DF2's also tested for a magnet, and the other methods have spin only where it found one. Free molecules and solids were relaxed in rev-vdW-DF2 too, in cells and meshes of their own, and each method has one cutoff for them and the slab. Atoms count as bonded within 1.22 times the sum of their covalent radii plus 0.1 Å, and hollows of different stacking aren't told apart. Wavenumbers are with the slab held still, so by the reduced mass the stretch of a bond to one of its atoms is too low, by up to about half where that atom is much the lighter.", "search": "The learned potential PET-MAD relaxed 56 starts, which were made by docking it at random sites. It then tried 32 changes to the lowest. Another learned potential relaxed 96 more starts. DFT relaxed 2 of the proposed structures.", "known_errors": ["Against 9 binding energies of H, O and small molecules on Ru, Rh and Ir, derived from measurements, the mean absolute error was 0.33 eV (29% of the mean size) in rev-vdW-DF2, 0.49 (43%) in r²SCAN+rVV10, 0.33 (29%) in optB88-vdW and 0.29 (25%) in RPBE. In rev-vdW-DF2, all of them were too strong. RPBE's error is mostly that of NH₃ and two alkanes, which it binds too weakly or not at all. In rev-vdW-DF2, 7 differences between them of over 0.2 eV (0.61 on average) were 25% off, and 100% had the right sign. So rev-vdW-DF2 missed our pass mark (0.2 eV and 25%, with differences under 50% off and 85% right in sign). Trends between faces are barely tested. No measured case had a halogen, a precursor or a large ligand, or was on Mo or a compound.", "A random 75 early fragments were searched again, about three times as hard and from another seed. In rev-vdW-DF2 that found a state over 0.1 eV lower (3% of a mean formation energy) in 6 of them, by at most 0.8 eV. The larger ones among them had had about 50 to 65 starts on PET-MAD, where later ones have 112."], "formation_energy_eV": {"reaction": "2 CH4(g) + 2 H2O(g) → CH2C(O)O* + 5 H2(g)", "rev-vdW-DF2": 2.28, "r²SCAN+rVV10": 2.3, "optB88-vdW": 2.21, "RPBE": 3.68, "range": "1.47 eV, 56% of their mean size (0.09 eV without RPBE)", "signs": "agree"}, "in_rev-vdW-DF2": {"bonded": "C to 1 Ir; O to 1 Ir (×2)", "bonds_to_the_slab_Å": {"C1–Ir(s)": [2.16], "O5–Ir(s)": [2.08], "O6–Ir(s)": [2.08]}, "own_bonds_Å": {"C1–H2": 1.09, "C1–H3": 1.09, "C1–C4": 1.46, "C4–O5": 1.31, "C4–O6": 1.31}, "bader_charge_e": -0.69, "bader_charges_e": {"C1": -0.1, "H2": 0.06, "H3": 0.06, "C4": 1.36, "O5": -1.03, "O6": -1.03}, "work_function_eV": {"clean": 5.75, "with_it": 5.62}, "d_band_centre_of_the_bonded_atoms_when_clean_eV": -2.13, "largest_move_of_a_slab_atom_Å": 0.11, "wavenumbers_cm-1": "126 140 154 350 354 412 448 572 682 772 894 990 998 1243 1260 1408 3010 3093", "structure_Å": "C1 0.00 0.00 2.24; H2 -0.09 1.01 2.66; H3 0.82 -0.59 2.66; C4 -1.27 -0.73 2.15; O5 -1.27 -2.03 2.10; O6 -2.40 -0.07 2.10; Ir(s) 0.18 0.11 0.09; Ir(s) -1.24 -2.32 0.04; Ir(s) -2.64 0.10 0.05"}, "run_times": ["a search for a fragment's poses with the learned potential PET-MAD (102 atoms): 295 s on 16 vCPUs (AMD EPYC).", "relaxations with a learned potential, and not DFT (102 atoms): 13 s on one shared H100.", "rev-vdW-DF2 relaxation of a slab, 3 runs (96 to 102 atoms): 58 to 97 s each on 16 vCPUs (AMD EPYC).", "rev-vdW-DF2 single point on a slab, with a search for lower electronic states, 3 runs (96 to 102 atoms): 30 to 457 s each on 16 vCPUs (AMD EPYC).", "r²SCAN+rVV10 single point on a slab, with a search for lower electronic states, 2 runs (96 to 102 atoms): 194 to 206 s each on 16 vCPUs (AMD EPYC).", "optB88-vdW single point on a slab, with a search for lower electronic states, 2 runs (96 to 102 atoms): 52 to 74 s each on 16 vCPUs (AMD EPYC).", "RPBE single point on a slab, with a search for lower electronic states, 2 runs (96 to 102 atoms): 39 to 51 s each on 16 vCPUs (AMD EPYC).", "rev-vdW-DF2 force constants of an adsorbate by finite differences in the DFT code (102 atoms): 772 s on 16 vCPUs (AMD EPYC)."]}